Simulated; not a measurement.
{"title": "H(g) + NH₂* → NH* + H₂(g), at a surface C atom on otherwise H-covered diamond(001)-2×1", "sort": "abstraction by a radical", "process": "epitaxy on diamond from the vapour, or its doping, pretreatment or contamination", "equation": "H(g) + NH₂* → NH* + H₂(g)", "surface": "H-covered diamond(001)-2×1: rows of dimers, eight to a cell. Each dangling bond bears H, except at the reacting site. The site is the two atoms of one dimer (C and C), of which the first bears NH₂ and the second H. The step takes place at the first of those two atoms. In the equation, * marks a group on the surface.", "molecules": ["atomic hydrogen"], "series": [{"series": "abstraction by a radical, as the reaction changes (crystal: diamond; face: (001)-2×1; cover of the other sites: H; other atom's group: H; at a surface C atom)", "what_changes": "the reaction", "here": "H(g) + NH₂* → NH* + H₂(g)"}, {"series": "abstraction by a radical, as the crystal changes (reaction: H(g) + NH₂* → NH* + H₂(g); face: (001)-2×1; cover of the other sites: H; other atom's group: H)", "what_changes": "the crystal", "here": "diamond, at a surface C atom"}, {"series": "abstraction by a radical, as the face changes (reaction: H(g) + NH₂* → NH* + H₂(g); crystal: diamond; cover of the other sites: H; other atom's group: H; at a surface C atom)", "what_changes": "the face", "here": "(001)-2×1"}], "method": {"slab": "The slab has 7 atomic layers, and was built at the bulk's r²SCAN+rVV10 lattice constants. Its lowest two layers are held, as is the underside's ending of H on dimers. The top's reconstruction and cover were chosen, and weren't tested against others. For this record DFT relaxed all but the 48 held atoms of the slab's 146 (C₁₁₂H₃₃N), in a periodic cell of 10.06 by 10.06 Å at 90° (1.01 nm²) that is 22.5 Å high.", "dft": "Plane-wave PAW DFT in our DFT code, with a cutoff of 510 eV (around which the plane waves fade out), a 2×2 mesh of k-points shifted from Γ by 0.5 and 0.5 of a step, Gaussian smearing of 0.02 eV and a dipole correction. Each gas is one molecule in a box, at the same cutoff. Structures were converged on r²SCAN+rVV10's own forces, to 0.03 eV/Å unless a doubt says otherwise, by our optimiser, in which a learned potential only chooses the next point. Each energy is then a single point with a search for lower electronic states, magnetic ones included. The values in HSE06-D3(BJ), rev-vdW-DF2, RPBE and ωB97M-V are such single points on r²SCAN+rVV10's structures, and not those methods' own minima or saddles. RPBE has no dispersion term, so can put a state that dispersion binds, as it does a large adsorbed molecule, far too high.", "search": "Paths were searched with the potential PET-MAD (PET-MAD-S 1.6, learned from r²SCAN without spin), with D3(BJ) added. From 2 choices of reacting atoms it relaxed 98 poses with the bonds half made, tried to climb from 4 of them to saddles, and drove the bonds from 10 other starts, and found 14 paths, repeats included. 2 of the lowest paths were then tried in DFT. The record gives one that runs downhill from the gas if there is one, and otherwise the lowest, preferring those without side reactions. Each saddle has a negative curvature in DFT, and was followed down on both sides. A lower path, or another reaction altogether, may exist. Any barrier between the gas and the path's start wasn't searched for in DFT.", "clusters": "A value “on a cluster” is the slab's in ωB97M-V, plus the named method's less ωB97M-V's on CH6N, which is cut from each structure around the reacting atoms, with H on its 3 cut bonds. A gas is its own cluster. Those runs are our DFT code's, all-electron and scalar-relativistic, with the functionals in x2c-TZVPPall with added diffuse functions, and with no counterpoise correction. CCSD(T) is on restricted Hartree–Fock orbitals, with a frozen core and frozen natural orbitals, in x2c-TZVPPall, and MP2 adds the step to x2c-QZVPPall with diffuse functions, without extrapolating. Whatever the cluster leaves out, such as most of a molecule's binding by dispersion, stays the hybrid's. As a test of the cut, the change from r²SCAN+rVV10 to ωB97M-V in the barrier differs by 0.02 eV between cluster and slab, or 9% of that value.", "zero_point_terms": "They are harmonic, from the vibrations of 5 atoms at and around the reacting bonds, with all the others held. Each is for r²SCAN+rVV10's own states, and needn't suit a method whose value is between others.", "warnings": "The optimiser's points go through the program's interface for dynamics, which can warn of a trajectory's energy whenever the search jumps to an unrelated structure. A real change of electronic state at a given structure shows against its single point, and is then listed as a doubt."}, "known_errors": ["This sort of step missed our check against measurements. Against 3 measured activation energies for an H atom to take hydrogen from silicon or diamond, with zero-point terms added and the lowest of our mechanisms for each, r²SCAN+rVV10 was off by 0.15 eV on average (131% of their mean size), and too low in each. Most of that error is diamond's, as silicon has almost no barrier.", "In 94 random steps of this kind, a second search with two to four times the tries found a path more than 0.1 eV lower, or one with no barrier, in 6, where barriers averaged 1.0 eV. Six slower ones hadn't ended, and neither search can find a mechanism that wasn't among its routes.", "On our structures, mostly of non-metals, VASP's single points repeated 133 of r²SCAN+rVV10's barriers to 0.008 eV on average (1% of their mean size), and 159 reaction energies to 0.012 eV (1%). A finer k-mesh moved such values by under 0.01 eV on average (under 1%), and by 0.17 eV at most.", "Energies are electronic ones, extrapolated to no smearing, with no zero-point, thermal or entropy terms and no spin–orbit coupling. They hold for this slab and coverage, and the slab's size wasn't varied for this case."], "reacting_bonds": {"site_and_mechanism": "the radical bonds to the H atom", "bonds_to_form": ["H147–H145"], "bonds_to_break": ["N144–H145"]}, "outcome": "One saddle was found on the path.", "values": [{"quantity": "barrier", "definition": "The energy of the saddle less that of the path's start. That minimum lies above the reactants apart in ωB97M-V, so there the rise from the gas is larger.", "eV": {"r²SCAN+rVV10": 0.17, "CCSD(T) on a cluster": 0.48, "HSE06-D3(BJ)": 0.31, "rev-vdW-DF2": 0.1, "RPBE": 0.1, "ωB97M-V": 0.4}, "agreement": "The slab's 4 methods with dispersion span 0.30 eV, or 176% of r²SCAN+rVV10's value.", "zero_point_term_to_add_eV": {"r²SCAN+rVV10": -0.09}}, {"quantity": "saddle's energy from the gas", "definition": "The energy of the saddle less that of the reactants apart. It's negative where the saddle lies below the gas's level.", "eV": {"r²SCAN+rVV10": 0.07, "CCSD(T) on a cluster": 0.49, "HSE06-D3(BJ)": 0.29, "rev-vdW-DF2": -0.04, "RPBE": 0.17, "ωB97M-V": 0.45}, "agreement": "The slab's 4 methods with dispersion disagree on the sign, and span 0.49 eV. RPBE, without dispersion, has the same sign as r²SCAN+rVV10.", "zero_point_term_to_add_eV": {"r²SCAN+rVV10": -0.07}}, {"quantity": "reverse barrier", "definition": "The energy of the saddle less that of the path's end.", "eV": {"r²SCAN+rVV10": 0.51, "CCSD(T) on a cluster": 0.72, "HSE06-D3(BJ)": 0.52, "rev-vdW-DF2": 0.46, "RPBE": 0.62, "ωB97M-V": 0.67}, "agreement": "The slab's 4 methods with dispersion span 0.21 eV, or 41% of r²SCAN+rVV10's value.", "zero_point_term_to_add_eV": {"r²SCAN+rVV10": -0.03}}, {"quantity": "largest rise", "definition": "Each method's own largest rise from one state to a later one, between the reactants and the products, among the states that it calculated. In r²SCAN+rVV10 it's from the path's start to the saddle.", "eV": {"r²SCAN+rVV10": 0.17, "CCSD(T) on a cluster": 0.49, "HSE06-D3(BJ)": 0.31, "rev-vdW-DF2": 0.1, "RPBE": 0.17, "ωB97M-V": 0.45}, "agreement": "The slab's 4 methods with dispersion span 0.35 eV, or 206% of r²SCAN+rVV10's value.", "zero_point_term_to_add_eV": {"r²SCAN+rVV10": -0.09}}, {"quantity": "adsorption energy", "definition": "The energy of the path's start less that of the reactants apart. It's negative where the gas binds, before it reacts. Only places near the reacting sites were searched.", "eV": {"r²SCAN+rVV10": -0.11, "CCSD(T) on a cluster": 0.01, "HSE06-D3(BJ)": -0.01, "rev-vdW-DF2": -0.13, "RPBE": 0.07, "ωB97M-V": 0.05}, "agreement": "The slab's 4 methods with dispersion disagree on the sign, and span 0.18 eV, or 164% of r²SCAN+rVV10's value. RPBE, without dispersion, has the opposite sign to r²SCAN+rVV10.", "zero_point_term_to_add_eV": {"r²SCAN+rVV10": 0.02}}, {"quantity": "reaction energy", "definition": "The energy of the products apart less that of the reactants apart. It's negative where the step releases energy. The surface after was relaxed from this path's end, and may not be in its lowest form.", "eV": {"r²SCAN+rVV10": -0.38, "CCSD(T) on a cluster": -0.16, "HSE06-D3(BJ)": -0.15, "rev-vdW-DF2": -0.43, "RPBE": -0.46, "ωB97M-V": -0.15}, "agreement": "The slab's 4 methods with dispersion agree on the sign, and span 0.28 eV, or 74% of r²SCAN+rVV10's value. RPBE, without dispersion, has the same sign as r²SCAN+rVV10.", "zero_point_term_to_add_eV": {"r²SCAN+rVV10": -0.11}}, {"quantity": "reaction energy before anything leaves", "definition": "The energy of the path's end less that of the reactants apart.", "eV": {"r²SCAN+rVV10": -0.44, "CCSD(T) on a cluster": -0.23, "HSE06-D3(BJ)": -0.23, "rev-vdW-DF2": -0.49, "RPBE": -0.46, "ωB97M-V": -0.22}, "agreement": "The slab's 4 methods with dispersion agree on the sign, and span 0.27 eV, or 61% of r²SCAN+rVV10's value. RPBE, without dispersion, has the same sign as r²SCAN+rVV10.", "zero_point_term_to_add_eV": {"r²SCAN+rVV10": -0.04}}, {"quantity": "desorption energy of what leaves", "definition": "The energy of the products apart less that of the path's end. It includes the surface's relaxation afterwards, and no barrier to it was searched for.", "eV": {"r²SCAN+rVV10": 0.06, "CCSD(T) on a cluster": 0.07, "HSE06-D3(BJ)": 0.07, "rev-vdW-DF2": 0.06, "RPBE": -0.01, "ωB97M-V": 0.07}, "agreement": "The slab's 4 methods with dispersion agree on the sign, and span 0.01 eV.", "zero_point_term_to_add_eV": {"r²SCAN+rVV10": -0.08}}], "rate_constants": {"about": "log₁₀ of rates in s⁻¹ over one saddle at one site, by harmonic transition-state theory. Each takes its method's energies, and r²SCAN+rVV10's quantum vibrations of the atoms that the zero-point terms cover, with those under 50 cm⁻¹ raised to that. The spread is that of the methods with dispersion. It isn't the whole error, since tunnelling, other paths, anharmonic motion and the other atoms' entropy are left out. None is given where a barrier is too low for the theory, or from a molecule that the method binds by under 3kT. They haven't been checked against measurements, and aren't rates of growth or etching.", "tables": [{"of": "From the gas over the saddle. It's for a free site and an ideal gas at 1 Torr, and holds while adsorbed molecules mostly desorb again. None is given where they would mostly fill the site.", "rates": [{"celsius": 700, "log10_per_second": {"r²SCAN+rVV10": 5.2, "CCSD(T) on a cluster": 3.1, "HSE06-D3(BJ)": 4.0, "rev-vdW-DF2": null, "RPBE": 4.7, "ωB97M-V": 3.2}}, {"celsius": 900, "log10_per_second": {"r²SCAN+rVV10": 5.2, "CCSD(T) on a cluster": 3.4, "HSE06-D3(BJ)": 4.3, "rev-vdW-DF2": null, "RPBE": 4.8, "ωB97M-V": 3.6}}, {"celsius": 1100, "log10_per_second": {"r²SCAN+rVV10": 5.2, "CCSD(T) on a cluster": 3.7, "HSE06-D3(BJ)": 4.4, "rev-vdW-DF2": null, "RPBE": 4.9, "ωB97M-V": 3.9}}]}]}, "states": {"about": "All of these are r²SCAN+rVV10's, unless a key names another method. An atom's number is its place in the cell, and a bonded neighbour is any atom within about 1.3 times the sum of the covalent radii, which at a saddle can be a mere contact. Energies count from the surface before the step, with any arriving gas far away. An imaginary wavenumber is from DFT's curvature along a direction that the optimiser's model gave, so its size is a lower limit. Stiff vibrations are the harmonic ones above 1300 cm⁻¹, of the atoms around the reacting bonds alone. Atoms' moments are Hirshfeld's. A slab's gap and edges are those of the whole thin slab at its k-points, surface states and underside included, so they aren't the material's own. Those points omit Γ, so they can overstate even the slab's gap, and serve only to compare states. Where a molecule has no bound empty level, its LUMO is a state of its box. The dipole is the whole cell's, and is positive where its positive end is on top.", "in_order": [{"state": "the surface before the step", "is": "a minimum", "lengths_Å": {"N144–H145": 1.01}, "stiff_vibrations_per_cm": [1642, 3487, 3554], "bonded_neighbours_Å": {"N144": "H145 1.01, H146 1.01, C6 1.45", "H145": "N144 1.01"}, "bader_charges_e": {"N144": -1.05, "H145": 0.34}, "gap_eV": {"r²SCAN+rVV10": 4.28, "HSE06-D3(BJ)": 4.65}, "band_edges_from_the_vacuum_eV": {"r²SCAN+rVV10": {"highest_filled": -4.59, "lowest_empty": -0.31}, "HSE06-D3(BJ)": {"highest_filled": -5.06, "lowest_empty": -0.41}}, "dipole_e_Å": 0.15}, {"state": "the arriving gas", "is": "an atom of H", "bonded_neighbours_Å": {"H147": "none"}, "bader_charges_e": {"H147": 0.0}, "moments_muB": {"molecule": 1.0, "H147": 1.0}}, {"state": "the path's start", "is": "a minimum", "energy_eV": -0.11, "lengths_Å": {"H147–H145": 1.99, "N144–H145": 1.02}, "stiff_vibrations_per_cm": [1626, 3441, 3536], "bonded_neighbours_Å": {"N144": "H146 1.01, H145 1.02, C6 1.45", "H145": "N144 1.02", "H147": "none"}, "bader_charges_e": {"N144": -1.05, "H145": 0.35, "H147": -0.04}, "moments_muB": {"cell": 1.0, "H147": 0.81}, "gap_eV": {"r²SCAN+rVV10": 1.45, "HSE06-D3(BJ)": 2.86}, "dipole_e_Å": 0.07}, {"state": "the saddle", "is": "a saddle", "energy_eV": 0.07, "lengths_Å": {"H147–H145": 0.96, "N144–H145": 1.24}, "angles_deg": {"N144–H145–H147": 163}, "imaginary_wavenumber_per_cm": 1338, "stiff_vibrations_per_cm": [1435, 1630, 3425], "bonded_neighbours_Å": {"N144": "H146 1.02, H145 1.24, C6 1.44", "H145": "H147 0.96, N144 1.24", "H147": "H145 0.96"}, "bader_charges_e": {"N144": -0.91, "H145": 0.25, "H147": -0.14}, "moments_muB": {"cell": 1.0, "N144": 0.41, "H147": 0.35}, "gap_eV": {"r²SCAN+rVV10": 1.43, "HSE06-D3(BJ)": 2.25}, "dipole_e_Å": -0.06}, {"state": "the path's end", "is": "a minimum", "energy_eV": -0.44, "lengths_Å": {"H147–H145": 0.75, "N144–H145": 2.56}, "stiff_vibrations_per_cm": [3397, 4344], "bonded_neighbours_Å": {"N144": "H146 1.02, C6 1.41", "H145": "H147 0.75", "H147": "H145 0.75"}, "bader_charges_e": {"N144": -0.83, "H145": 0.03, "H147": -0.04}, "moments_muB": {"cell": 1.0, "N144": 0.69}, "gap_eV": {"r²SCAN+rVV10": 1.8, "HSE06-D3(BJ)": 2.72}, "dipole_e_Å": -0.07}, {"state": "the surface after the step", "is": "a minimum", "stiff_vibrations_per_cm": [3400], "bonded_neighbours_Å": {"N144": "H146 1.02, C6 1.41"}, "bader_charges_e": {"N144": -0.83}, "moments_muB": {"cell": 1.0, "N144": 0.7}, "gap_eV": {"r²SCAN+rVV10": 1.85, "HSE06-D3(BJ)": 2.78}, "band_edges_from_the_vacuum_eV": {"r²SCAN+rVV10": {"highest_filled": -4.94, "lowest_empty": -3.09}, "HSE06-D3(BJ)": {"highest_filled": -5.39, "lowest_empty": -2.61}}, "dipole_e_Å": -0.05}, {"state": "the leaving gas", "is": "a molecule of H₂", "lengths_Å": {"H147–H145": 0.74}, "stiff_vibrations_per_cm": [4429], "bonded_neighbours_Å": {"H145": "H147 0.74", "H147": "H145 0.74"}, "bader_charges_e": {"H145": 0.0, "H147": 0.0}, "homo_lumo_gap_eV": {"r²SCAN+rVV10": 10.91, "HSE06-D3(BJ)": 11.49}}]}, "structures": {"about": "Positions in Å of the reacting groups and the atoms that hold them, with the vacuum along +z. The slab is periodic in its plane, so two bonded atoms may be printed a cell apart. The minima and saddles are r²SCAN+rVV10's.", "the path's start": "C6 4.22 3.77 12.21; N144 3.63 3.78 13.54; H145 3.89 2.94 14.05; H146 3.99 4.56 14.08; H147 5.55 2.57 15.08", "the saddle": "C6 4.22 3.76 12.21; N144 3.61 3.74 13.52; H145 4.25 3.02 14.31; H146 3.79 4.65 13.96; H147 4.91 2.70 14.92", "the path's end": "C6 4.19 3.76 12.21; N144 3.72 3.68 13.54; H145 4.96 2.45 15.41; H146 3.83 4.61 13.96; H147 5.45 2.23 15.92"}, "run_times": ["relaxations with the learned potential PET-MAD and D3(BJ) (146 atoms): 90 s on 8 vCPUs (Intel Xeon).", "search for the step's paths with the learned potential PET-MAD and D3(BJ) (147 atoms): 703 s on 16 vCPUs (Intel Xeon).", "r²SCAN+rVV10 relaxation in our DFT code, with the learned potential PET-MAD choosing the steps, 4 runs (145 to 147 atoms): 42 to 333 s each on 16 vCPUs (AMD EPYC, Intel Xeon).", "r²SCAN+rVV10 single point in our DFT code, with a search for lower electronic states, 7 runs (145 to 147 atoms): 53 to 229 s each on 16 vCPUs (AMD EPYC, AMD EPYC 9755, Intel Xeon).", "r²SCAN+rVV10 relaxation of a molecule in our DFT code, with the learned potential PET-MAD choosing the steps, 2 runs (1 to 2 atoms): 10 to 35 s each on 8 vCPUs (AMD EPYC).", "r²SCAN+rVV10 single point of a molecule in our DFT code, with a search for lower electronic states, 2 runs (1 to 2 atoms): 30 to 34 s each on 8 vCPUs (AMD EPYC, AMD EPYC 9755).", "r²SCAN+rVV10 search for saddles and their ends in our DFT code, with the learned potential PET-MAD choosing the steps (147 atoms): 818 s on 16 vCPUs (AMD EPYC).", "rev-vdW-DF2 single point of a molecule in our DFT code, with a search for lower electronic states, 2 runs (1 to 2 atoms): 10 s each on 8 vCPUs (AMD EPYC, AMD EPYC 9755).", "RPBE single point of a molecule in our DFT code, with a search for lower electronic states, 2 runs (1 to 2 atoms): 7 to 9 s each on 8 vCPUs (AMD EPYC, AMD EPYC 9755).", "HSE06-D3(BJ) single point of a molecule in our DFT code, with a search for lower electronic states, 2 runs (1 to 2 atoms): 8 to 12 s each on 8 vCPUs (AMD EPYC, AMD EPYC 9755).", "ωB97M-V single point of a molecule in our DFT code, with a search for lower electronic states, 2 runs (1 to 2 atoms): 18 to 54 s each on 8 vCPUs (AMD EPYC, AMD EPYC 9755).", "rev-vdW-DF2 single point in our DFT code, with a search for lower electronic states (146 atoms): 79 s on 16 vCPUs (Intel Xeon 6975P-C).", "RPBE single point in our DFT code, with a search for lower electronic states (146 atoms): 45 s on 16 vCPUs (AMD EPYC).", "HSE06-D3(BJ) single point in our DFT code, with a search for lower electronic states (146 atoms): 19 s on one H100.", "ωB97M-V single point in our DFT code, with a search for lower electronic states (146 atoms): 33 s on one H100.", "rev-vdW-DF2 single points on 4 structures in our DFT code, with a search for lower electronic states (147 atoms): 627 s on 16 vCPUs (Intel Xeon).", "RPBE single points on 4 structures in our DFT code, with a search for lower electronic states (147 atoms): 604 s on 16 vCPUs (Intel Xeon).", "HSE06-D3(BJ) single points on 4 structures in our DFT code, with a search for lower electronic states (147 atoms): 59 s on one H100.", "ωB97M-V single points on 4 structures in our DFT code, with a search for lower electronic states (147 atoms): 132 s on one H100.", "r²SCAN+rVV10 force constants by finite differences in our DFT code, 5 runs (145 to 147 atoms): 308 to 987 s each on 16 vCPUs (AMD EPYC 9755, Intel Xeon, Intel Xeon Platinum 8488C).", "r²SCAN+rVV10 force constants by finite differences in our DFT code, 2 runs (1 to 2 atoms): 24 to 27 s each on 8 vCPUs (AMD EPYC, AMD EPYC 9755).", "single points of a molecule or a capped cluster in HSE06-D3(BJ), ωB97M-V, r²SCAN+rVV10, in a triple-zeta basis, in our DFT code, 7 runs (1 to 8 atoms): 3 to 7 s each on 8 vCPUs (AMD EPYC, AMD EPYC 9755).", "CCSD(T) of a molecule or a capped cluster in a triple-zeta basis, with MP2 in a quadruple-zeta one, in our DFT code, 7 runs (1 to 8 atoms): 2 to 17 s each on 8 vCPUs (AMD EPYC, AMD EPYC 9755)."]}